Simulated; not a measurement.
{"material": "Mo₀.₂₅W₀.₇₅Te₂ on PtTeSe", "family": "stacked monolayers of transition-metal dichalcogenides", "design": {"first": "PtTeSe", "second": "Mo0.25W0.75Te2"}, "what": "The band offsets of one monolayer on another. The barrier for an electron is the second sheet's conduction edge less the first's, and for a hole the first's valence edge less the second's. Where a sheet's two faces are of different elements, the one named last faces the other sheet. A polar sheet's free structure may be given either way up. No sheet's stability was tested. Structures are Cartesian, in Å.", "method": "Each free sheet is relaxed in r²SCAN+rVV10 within its structure type, after a rough relaxation in PBEsol. Its band edges against the vacuum are HSE06's, with r²SCAN's shift by spin–orbit coupling. A slightly strained common cell, relaxed in r²SCAN+rVV10, adds the dipole that joining makes. It stands for a twisted or incommensurate stack, on which the spacing and binding depend. The sheets' mixing of states and screening of each other are left out, as are excitons, and an alloy is one ordered cell. All is in VASP, without spin polarisation.", "check_against_measurements": {"summary": "Five measured barriers for electrons, all between dichalcogenides of Mo, W or Pt, were missed by 0.07 eV on average, and the difference between two that share a sheet by 0.13 eV, against 0.29 for predicting no change. Three are differences of excitons' energies that neglect their binding, so are probably too small (Baranowski 2017, Catanzaro 2023, Zhao 2024), one is converted from a valence offset (Li 2021, with Goryca 2019's gaps), and the only one from tunnelling spectra was missed by 0.26 eV (Zhang 2025). No polar sheet, no sheet of Zr, Hf or Pd, and no gap or binding energy was checked.", "properties": {"barrier for electrons": {"bar": "missed, with only five measured junctions and four independent changes, where it asks for six of each (their error in a change was 0.13 eV, against 0.29 for predicting none)", "least_change_taken_as_resolved": "0.3 eV"}}, "failed": {"barrier for holes": "an error in a change of 1.12 eV, against a bar of 0.35 and 1.07 for predicting no change, mostly through three doubtful measurements among nine"}}, "warnings": ["The telluride alloy is in its prismatic form. Grown crystals with over about 8% of W are distorted semimetals instead (Rhodes et al., arXiv:1610.02480)."], "first": {"name": "PtTeSe", "formula": "PtTeSe", "structure_type": "octahedra, like CdI₂", "edges_against_the_facing_vacuum_eV": {"r2SCAN": {"valence": -5.848, "conduction": -4.722}, "HSE06": {"valence": -5.997, "conduction": -4.565}, "HSE06_with_spin_orbit_shift": {"valence": -5.727, "conduction": -4.596}}, "edges_in_this_cell's_zone": ["Γ", "0.82 Å⁻¹ from Γ"], "gap_eV": 1.131, "least_direct_gap_eV": 1.656, "vacuum_rise_from_far_to_facing_side_eV": 0.883, "before_relaxing": {"symbols": ["Se", "Pt", "Te"], "cell": [[3.6608, 0.0, 0.0], [-1.8304, 3.170346, 0.0], [0.0, 0.0, 17.188142]], "positions": [[-0.0, 2.113564, 7.0], [0.0, 0.0, 8.444454], [1.8304, 1.056782, 10.188142]]}, "relaxed": {"symbols": ["Se", "Pt", "Te"], "cell": [[3.832608, 0.0, 0.0], [-1.916304, 3.319136, 0.0], [0.0, 0.0, 16.727501]], "positions": [[-0.0, 2.212757, 7.0], [-0.0, 0.0, 8.309944], [1.916304, 1.106379, 9.727501]]}}, "second": {"name": "Mo0.25W0.75Te2", "formula": "MoW3Te8", "structure_type": "trigonal prisms, with the metals ordered in a 2×2 cell", "edges_against_the_facing_vacuum_eV": {"r2SCAN": {"valence": -4.885, "conduction": -3.723}, "HSE06": {"valence": -5.062, "conduction": -3.582}, "HSE06_with_spin_orbit_shift": {"valence": -4.825, "conduction": -3.601}}, "edges_in_this_cell's_zone": ["K", "K"], "gap_eV": 1.223, "least_direct_gap_eV": 1.223, "vacuum_rise_from_far_to_facing_side_eV": -0.0, "before_relaxing": {"symbols": ["Te", "Mo", "Te", "Te", "W", "Te", "Te", "W", "Te", "Te", "W", "Te"], "cell": [[7.1788, 0.0, 0.0], [-3.5894, 6.217023, 0.0], [0.0, 0.0, 17.58497]], "positions": [[0.0, 2.072341, 7.0], [0.0, 0.0, 8.792485], [0.0, 2.072341, 10.58497], [-1.7947, 5.180853, 7.0], [-1.7947, 3.108512, 8.792485], [-1.7947, 5.180853, 10.58497], [3.5894, 2.072341, 7.0], [3.5894, 0.0, 8.792485], [3.5894, 2.072341, 10.58497], [1.7947, 5.180853, 7.0], [1.7947, 3.108512, 8.792485], [1.7947, 5.180853, 10.58497]]}, "relaxed": {"symbols": ["Te", "Mo", "Te", "Te", "W", "Te", "Te", "W", "Te", "Te", "W", "Te"], "cell": [[7.085691, 0.0, 0.0], [-3.542846, 6.136389, 0.0], [0.0, 0.0, 17.596653]], "positions": [[-0.0, 2.044153, 7.0], [-0.0, 0.0, 8.798326], [-0.0, 2.044153, 10.596653], [-1.772557, 5.114312, 7.0], [-1.767593, 3.070406, 8.798326], [-1.772557, 5.114312, 10.596653], [3.542846, 2.045463, 7.002985], [-0.0, 6.131966, 8.798326], [3.542846, 2.045463, 10.593668], [1.772557, 5.114312, 7.0], [1.767593, 3.070406, 8.798326], [1.772557, 5.114312, 10.596653]]}}, "alignment": "type II, with electrons in PtTeSe and holes in Mo₀.₂₅W₀.₇₅Te₂, 0.57 eV apart", "barriers_from_first_into_second_eV": {"electron": 0.656, "hole": -0.564}, "stack": {"principal_strains": [[0.0128, 0.0128], [-0.0124, -0.0124]], "spacing_A": 3.577, "rigid_binding_meV_per_A2": 16.87, "rise_of_second_sheet_by_the_dipole_eV": -0.339, "before_relaxing": {"symbols": ["Se", "Pt", "Te", "Se", "Pt", "Te", "Se", "Pt", "Te", "Se", "Pt", "Te", "Se", "Pt", "Te", "Se", "Pt", "Te", "Se", "Pt", "Te", "Se", "Pt", "Te", "Se", "Pt", "Te", "Se", "Pt", "Te", "Se", "Pt", "Te", "Se", "Pt", "Te", "Se", "Pt", "Te", "Te", "Mo", "Te", "Te", "W", "Te", "Te", "W", "Te", "Te", "W", "Te", "Te", "Mo", "Te", "Te", "W", "Te", "Te", "W", "Te", "Te", "W", "Te", "Te", "Mo", "Te", "Te", "W", "Te", "Te", "W", "Te", "Te", "W", "Te", "Te", "Mo", "Te", "Te", "W", "Te", "Te", "W", "Te", "Te", "W", "Te"], "cell": [[13.996135, 0.0, 0.0], [6.998067, 12.121008, 0.0], [0.0, 0.0, 23.753154]], "positions": [[12.381196, 9.634648, 9.727501], [10.766258, 11.188623, 8.417557], [10.227945, 9.013057, 7.0], [16.149386, 8.702262, 9.727501], [14.534448, 10.256238, 8.417557], [13.996135, 8.080672, 7.0], [5.921441, 7.769877, 9.727501], [18.302638, 9.323852, 8.417557], [17.764326, 7.148287, 7.0], [9.689632, 6.837492, 9.727501], [8.074693, 8.391467, 8.417557], [7.536381, 6.215901, 7.0], [13.457822, 5.905107, 9.727501], [11.842883, 7.459082, 8.417557], [11.304571, 5.283516, 7.0], [3.229877, 4.972721, 9.727501], [15.611074, 6.526697, 8.417557], [15.072761, 4.351131, 7.0], [6.998067, 4.040336, 9.727501], [5.383129, 5.594311, 8.417557], [4.844816, 3.418746, 7.0], [10.766258, 3.107951, 9.727501], [9.151319, 4.661926, 8.417557], [8.613007, 2.48636, 7.0], [14.534448, 2.175566, 9.727501], [12.919509, 3.729541, 8.417557], [12.381197, 1.553975, 7.0], [4.306503, 1.243181, 9.727501], [2.691564, 2.797156, 8.417557], [2.153252, 0.62159, 7.0], [8.074693, 0.310795, 9.727501], [6.459755, 1.86477, 8.417557], [12.919509, 11.810213, 7.0], [18.840951, 11.499418, 9.727501], [10.227945, 0.932385, 8.417557], [16.6877, 10.877827, 7.0], [8.613006, 10.567033, 9.727501], [0.0, 0.0, 8.417557], [6.459755, 9.945442, 7.0], [5.55743, 5.221067, 16.753154], [3.809034, 6.230504, 14.954828], [5.55743, 5.221067, 13.156501], [9.058704, 5.221067, 16.753154], [7.308068, 6.226136, 14.954828], [9.058704, 5.221067, 13.156501], [3.809033, 2.190167, 16.750169], [9.053801, 3.202436, 14.954828], [3.809033, 2.190167, 13.159486], [7.308067, 2.188874, 16.753154], [5.562333, 3.202435, 14.954828], [7.308067, 2.188874, 13.156501], [12.555498, 5.221067, 16.753154], [10.807101, 6.230504, 14.954828], [12.555498, 5.221067, 13.156501], [16.056772, 5.221067, 16.753154], [14.306135, 6.226136, 14.954828], [16.056772, 5.221067, 13.156501], [10.807101, 2.190167, 16.750169], [16.051869, 3.202436, 14.954828], [10.807101, 2.190167, 13.159486], [14.306135, 2.188874, 16.753154], [12.560401, 3.202435, 14.954828], [14.306135, 2.188874, 13.156501], [9.056464, 11.281571, 16.753154], [0.31, 0.17, 14.954828], [9.056464, 11.281571, 13.156501], [12.557738, 11.281571, 16.753154], [10.807101, 12.28664, 14.954828], [12.557738, 11.281571, 13.156501], [7.308067, 8.250671, 16.750169], [12.552835, 9.26294, 14.954828], [7.308067, 8.250671, 13.159486], [10.807101, 8.249378, 16.753154], [9.061367, 9.262939, 14.954828], [10.807101, 8.249378, 13.156501], [16.054531, 11.281571, 16.753154], [7.308068, 0.17, 14.954828], [16.054531, 11.281571, 13.156501], [19.555805, 11.281571, 16.753154], [17.805169, 12.28664, 14.954828], [19.555805, 11.281571, 13.156501], [14.306135, 8.250671, 16.750169], [19.550902, 9.26294, 14.954828], [14.306135, 8.250671, 13.159486], [17.805168, 8.249378, 16.753154], [16.059435, 9.262939, 14.954828], [17.805168, 8.249378, 13.156501]]}, "relaxed": {"symbols": ["Se", "Pt", "Te", "Se", "Pt", "Te", "Se", "Pt", "Te", "Se", "Pt", "Te", "Se", "Pt", "Te", "Se", "Pt", "Te", "Se", "Pt", "Te", "Se", "Pt", "Te", "Se", "Pt", "Te", "Se", "Pt", "Te", "Se", "Pt", "Te", "Se", "Pt", "Te", "Se", "Pt", "Te", "Te", "Mo", "Te", "Te", "W", "Te", "Te", "W", "Te", "Te", "W", "Te", "Te", "Mo", "Te", "Te", "W", "Te", "Te", "W", "Te", "Te", "W", "Te", "Te", "Mo", "Te", "Te", "W", "Te", "Te", "W", "Te", "Te", "W", "Te", "Te", "Mo", "Te", "Te", "W", "Te", "Te", "W", "Te", "Te", "W", "Te"], "cell": [[13.996135, 0.0, 0.0], [6.998067, 12.121008, 0.0], [0.0, 0.0, 23.897745]], "positions": [[12.381398, 9.630805, 9.688468], [10.768099, 11.186538, 8.396556], [10.227253, 9.010262, 7.005026], [16.149734, 8.70451, 9.688233], [14.53434, 10.25509, 8.400432], [13.996884, 8.080757, 7.007506], [5.917651, 7.766083, 9.685972], [18.3, 9.321802, 8.396016], [17.766753, 7.14733, 7.003544], [9.688532, 6.836482, 9.686448], [8.073729, 8.389577, 8.394722], [7.535529, 6.214537, 7.0], [13.465488, 5.910413, 9.682297], [11.843664, 7.46151, 8.398515], [11.302554, 5.285291, 7.00444], [3.240236, 4.972461, 9.682176], [15.611199, 6.527928, 8.397625], [15.075074, 4.352688, 7.00603], [6.999185, 4.04203, 9.68996], [5.384767, 5.593047, 8.395064], [4.848108, 3.41997, 7.002296], [10.763538, 3.118874, 9.67822], [9.15007, 4.663525, 8.394851], [8.6104, 2.489441, 7.002874], [14.538658, 2.175501, 9.667871], [12.919427, 3.732717, 8.393708], [12.378389, 1.555503, 7.006144], [4.311194, 1.235489, 9.680807], [2.694586, 2.796885, 8.393714], [2.15523, 0.620526, 7.006143], [8.069218, 0.314477, 9.685779], [6.461227, 1.864828, 8.396699], [12.919753, 11.810439, 7.006531], [18.830781, 11.50157, 9.674993], [10.225142, 0.933126, 8.395389], [16.686339, 10.8779, 7.00668], [8.607883, 10.556687, 9.676255], [-0.001417, -0.001905, 8.391612], [6.458769, 9.940967, 7.004022], [5.556729, 5.222413, 16.888683], [3.807553, 6.230929, 15.073019], [5.553584, 5.224124, 13.250422], [9.058667, 5.221607, 16.889308], [7.308585, 6.225151, 15.070147], [9.059045, 5.217555, 13.251329], [3.811061, 2.191998, 16.889117], [9.051721, 3.201146, 15.073712], [3.803754, 2.198825, 13.266554], [7.307795, 2.187137, 16.889713], [5.564674, 3.204785, 15.072413], [7.307828, 2.185484, 13.251614], [12.552424, 5.223637, 16.893071], [10.804, 6.231572, 15.073951], [12.546201, 5.216101, 13.261651], [16.057219, 5.224708, 16.892528], [14.301142, 6.227157, 15.075597], [16.047562, 5.223468, 13.259949], [10.804345, 2.188947, 16.890143], [2.054069, 3.206829, 15.082058], [10.807995, 2.179354, 13.269736], [14.305877, 2.188625, 16.897745], [12.556398, 3.202645, 15.083558], [14.301737, 2.187377, 13.27867], [9.058551, 11.281415, 16.894677], [0.312524, 0.169305, 15.087398], [9.060791, 11.292173, 13.268224], [12.560787, 11.281917, 16.890733], [3.813657, 0.168966, 15.078324], [12.560376, 11.287587, 13.252755], [7.309501, 8.249182, 16.886226], [12.552693, 9.26551, 15.071881], [7.315198, 8.25406, 13.258622], [10.808324, 8.248266, 16.890048], [9.065486, 9.264291, 15.07559], [10.808544, 8.251424, 13.252158], [16.052124, 11.280067, 16.891049], [7.309986, 0.16918, 15.072983], [16.058352, 11.276903, 13.254609], [19.556888, 11.279345, 16.895585], [10.807745, 0.159524, 15.08012], [19.567137, 11.280191, 13.270006], [14.305525, 8.25162, 16.885757], [5.556275, 9.259511, 15.076242], [14.302894, 8.250028, 13.254386], [17.804693, 8.247207, 16.890262], [16.059838, 9.260392, 15.072587], [17.807344, 8.247358, 13.252823]]}}, "run_times": ["r²SCAN+rVV10 relaxation of a free sheet in VASP, on 8×8 k-points (3 atoms): 278 s on 16 vCPUs (AMD EPYC).", "r²SCAN and HSE06 bands of a free sheet in VASP, on 12×12 k-points (3 atoms): 87 s on 16 vCPUs (Intel Xeon).", "r²SCAN bands of a free sheet with spin–orbit coupling in VASP, on 24×24 k-points (3 atoms): 518 s on 16 vCPUs (AMD EPYC).", "r²SCAN+rVV10 relaxation of a free sheet in VASP, on 5×5 k-points (12 atoms): 1,601 s on 16 vCPUs (AMD EPYC).", "r²SCAN and HSE06 bands of a free sheet in VASP, on 6×6 k-points (12 atoms): 385 s on 60 vCPUs (Intel Xeon).", "r²SCAN bands of a free sheet with spin–orbit coupling in VASP, on 6×6 k-points (12 atoms): 180 s on 60 vCPUs (Intel Xeon).", "r²SCAN+rVV10 search for the stack's spacing in VASP, on 2×2 k-points (87 atoms): 1,952 s on 60 vCPUs (Intel Xeon).", "r²SCAN+rVV10 relaxation of the stack in VASP, on 2×2 k-points (87 atoms): 3,085 s on 60 vCPUs (AMD EPYC).", "r²SCAN+rVV10 energy and dipole of the stack in VASP, on 2×2 k-points (87 atoms): 1,617 s on 60 vCPUs (AMD EPYC).", "r²SCAN+rVV10 energy and dipole of the stack's lower sheet in VASP, on 2×2 k-points (39 atoms): 492 s on 60 vCPUs (AMD EPYC).", "r²SCAN+rVV10 energy and dipole of the stack's upper sheet in VASP, on 2×2 k-points (48 atoms): 1,044 s on 60 vCPUs (AMD EPYC)."]}